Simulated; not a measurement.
{"formula": "Fr4PoSe", "space_group": "P4/mmm", "property": "spin–orbit splittings at the band edges", "method": {"name": "r²SCAN with spin–orbit coupling", "program": "dft", "known_error": "In our tests on 11 semiconductors with no atom heavier than tellurium, r²SCAN's split-off energies were typically 5% under the measured ones (in Carrier and Wei, arXiv:cond-mat/0403409), while its gaps are usually too narrow, and its spin splittings have had only one test against measurement (Sakano et al., arXiv:1205.3005)."}, "notes": ["The bands, and so the gap, were made self-consistent with spin–orbit coupling, with no atom moved.", "The crystal has an inversion, which with time reversal keeps every level twofold, so no band's spins are split.", "The remaining notes are on the crystal's structure and ground state.", "Nearly all the compounds of Fr and Po from which the hull is built are copies of like elements' compounds, so a missing competing phase is likelier than usual.", "Without spin–orbit coupling, the gap in r²SCAN+rVV10 of a compound of Pb, Bi or Po can be far wider than the real one, as it is in PbTe and Bi₂Te₃.", "With spin–orbit coupling a gap in r²SCAN+rVV10 is usually too narrow, so it needn't be nearer the real one than the gap without."], "structure": {"cell": {"a": 6.203, "c": 8.954}, "sites": [["Fr", "4i", 0, 0.5, 0.2672], ["Po", "1a", 0, 0, 0], ["Se", "1d", 0.5, 0.5, 0.5]], "relaxed_in": "r²SCAN+rVV10", "starting_structure": "a guess, made by putting other elements into another crystal's structure, with its cell estimated from like compounds, by learned potentials and a fit to DFT's volumes"}, "values": {"r²SCAN_gap_without_the_coupling_eV": 1.48, "r²SCAN_gap_with_the_coupling_eV": 1.14, "valence_top_at": "M", "conduction_bottom_at": "Γ", "valence_spin_splitting_meV": 0, "valence_spin_splitting_coefficient_α_eV_Å": 0, "conduction_spin_splitting_meV": 0, "conduction_spin_splitting_coefficient_α_eV_Å": 0}, "ground_state": {"method": "r²SCAN+rVV10", "program": "dft", "energy_above_hull_meV_per_atom": 34, "magnetic_order": "none"}, "notes_on_the_results": {"notes": ["Without the coupling, neither edge is a threefold level that lies clear of the other bands, so no split-off energy is given."]}, "run_times": {"this_property": ["r²SCAN single point, 2 runs (6 atoms): 11 s (36 k-points) and 19 s (108 k-points) on 4 vCPUs (Intel Xeon).", "r²SCAN single point with band energies, 2 runs (6 atoms, 36 k-points): 20 s (bands at 20 k-points) and 28 s (bands at 42 k-points) on 4 vCPUs (Intel Xeon).", "r²SCAN+SOC single point with band energies (6 atoms, 36 k-points, with a search for the band edges over many further k-points): 3.5 min on 16 vCPUs (Intel Xeon).", "Together these used 62 vCPU-minutes."]}}